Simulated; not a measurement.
{"formula": "(H3O)2GeF6·2H2O", "space_group": "P2_1/c", "property": "spin–orbit splittings at the band edges", "method": {"name": "r²SCAN with spin–orbit coupling", "program": "dft", "known_error": "In our tests on 11 semiconductors with no atom heavier than tellurium, r²SCAN's split-off energies were typically 5% under the measured ones (in Carrier and Wei, arXiv:cond-mat/0403409), while its gaps are usually too narrow, and its spin splittings have had only one test against measurement (Sakano et al., arXiv:1205.3005)."}, "notes": ["The bands, and so the gap, were made self-consistent with spin–orbit coupling, with no atom moved.", "The crystal has an inversion, which with time reversal keeps every level twofold, so no band's spins are split.", "Coordinates of k are in the reciprocal axes of the conventional cell.", "The remaining notes are on the crystal's structure and ground state.", "In a crystal of molecules, the gap in r²SCAN+rVV10 was typically 35 to 45% narrower than by G₀W₀ in our tests."], "structure": {"cell": {"a": 6.028, "b": 10.033, "c": 6.417, "beta": 106.49}, "sites": [["Ge", "2a", 0, 0, 0], ["O", "4e", 0.2989, 0.1142, 0.5732], ["O", "4e", 0.3995, 0.7227, 0.2777], ["H", "4e", 0.1792, 0.1168, 0.6512], ["H", "4e", 0.2191, 0.1263, 0.4162], ["H", "4e", 0.2547, 0.7312, 0.7696], ["H", "4e", 0.3987, 0.6425, 0.3639], ["H", "4e", 0.4318, 0.1919, 0.6347], ["F", "4e", 0.0341, 0.604, 0.7393], ["F", "4e", 0.0695, 0.1455, 0.1723], ["F", "4e", 0.298, 0.5212, 0.5205]], "relaxed_in": "r²SCAN+rVV10", "starting_structure": "a guess, made by putting other elements into another crystal's structure, and relaxing or resizing it with learned potentials"}, "values": {"r²SCAN_gap_without_the_coupling_eV": 6.54, "r²SCAN_gap_with_the_coupling_eV": 6.54, "valence_top_at": "zone-boundary point k = (0.5, 0, 0)", "conduction_bottom_at": "Γ", "valence_spin_splitting_meV": 0, "valence_spin_splitting_coefficient_α_eV_Å": 0, "conduction_spin_splitting_meV": 0, "conduction_spin_splitting_coefficient_α_eV_Å": 0}, "ground_state": {"method": "r²SCAN+rVV10", "program": "dft", "energy_above_hull_meV_per_atom": 0, "magnetic_order": "none"}, "notes_on_the_results": {"notes": ["Without the coupling, neither edge is a threefold level that lies clear of the other bands, so no split-off energy is given."]}, "run_times": {"this_property": ["r²SCAN single point, 2 runs (42 atoms): 7 s (36 k-points) and 16 s (100 k-points) on 16 vCPUs (Intel Xeon).", "r²SCAN single point with band energies, 2 runs (42 atoms, 36 k-points): 10 s (bands at 21 k-points) and 24 s (bands at 87 k-points) on 16 vCPUs (Intel Xeon).", "r²SCAN+SOC single point with band energies (42 atoms, 36 k-points, with a search for the band edges over many further k-points): 24 s on 16 vCPUs (Intel Xeon).", "Together these used 22 vCPU-minutes."]}}